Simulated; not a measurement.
{"formula": "Mo2AlB2", "space_group": "Cmmm", "property": "electric field gradients and quadrupole couplings", "method": {"name": "r²SCAN", "program": "dft", "known_error": "In our tests on 74 crystals, 83 quadrupole couplings of various elements lay typically 10% from the measured ones, and within 25% four times in five, though small ones can be far off."}, "notes": ["The gradients are for atoms at rest. Vzz is the tensor's principal value of largest size. A coupling is the size of eQVzz/h, for the isotope's tabulated quadrupole moment Q (Stone, IAEA, INDC(NDS)-0833, 2021)."], "caution": "Some of these results are doubtful; see the notes after them.", "structure": {"cell": {"a": 3.069, "b": 11.499, "c": 3.132}, "sites": [["Mo", "4i", 0, 0.1436, 0], ["Al", "2c", 0.5, 0, 0.5], ["B", "4j", 0, 0.2931, 0.5]], "relaxed_in": "r²SCAN", "starting_structure": "a calculated one from the Open Quantum Materials Database"}, "values": {"sites": {"Mo": {"Vzz_1e21_V_per_m2": -1.61, "asymmetry": 0.72, "isotope": "95Mo", "quadrupole_coupling_size_MHz": 0.858, "highest_NQR_line_MHz": 0.238}, "Al": {"Vzz_1e21_V_per_m2": 0.43, "asymmetry": 0.55, "Vzz_axis": "along a", "isotope": "27Al", "quadrupole_coupling_size_MHz": 1.52, "highest_NQR_line_MHz": 0.434}, "B": {"Vzz_1e21_V_per_m2": -0.42, "asymmetry": 0.91, "isotope": "11B", "quadrupole_coupling_size_MHz": 0.417, "highest_NQR_line_MHz": 0.236}}}, "ground_state": {"method": "r²SCAN", "program": "dft", "energy_above_hull_meV_per_atom": 21, "magnetic_order": "none"}, "notes_on_the_results": {"notes": ["By Löwdin's projections, Al's p orbital along the axis of Vzz holds 0.71 electrons, and the two across it 0.69 each on average. These counts move charge from anions to cations, so they compare only between sites with like neighbours, and to about 0.03 electron. In our tests an imbalance of under 0.2 electron followed the gradient poorly.", "At Mo and B, a coarser mesh of k-points may change the gradient by up to a quarter, or by 0.04 × 10²¹ V/m² where it is small.", "Where the asymmetry is near 1, Vzz's sign and axis say little.", "The remaining notes are on the crystal's structure and ground state.", "Another structure of this formula, one from Alexandria in space group P4/mbm, lies 21 meV per atom below the crystal."]}, "run_times": {"this_property": ["r²SCAN single point with electric field gradients (5 atoms, 6,860 k-points): 8 s on 16 vCPUs (AMD EPYC).", "r²SCAN single point with electric field gradients (5 atoms, 3,234 k-points): 14 s on 4 vCPUs (Intel Xeon).", "r²SCAN single point (5 atoms, 1,728 k-points): 12 s on 4 vCPUs (Intel Xeon).", "Together these used 3.9 vCPU-minutes."]}}